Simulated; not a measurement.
{"formula": "Fe2Ti3Sb(PO4)6", "space_group": "P1", "property": "Bader charges", "method": {"name": "r²SCAN+U (U = 2.5 eV on Fe and 1.4 eV on Ti), with Bader's analysis of the density", "program": "our DFT code", "known_error": "In our tests on over 100 crystals, our DFT code's and VASP's mean charges of an element differed by 0.01 e in the median, and by about 0.3 e at most, in perchlorates, where our DFT code's match a calculation with all the electrons."}, "notes": ["Sites are numbered by element in the order of the structure's list, and are given only where an element's atoms differ by 0.05 e or more.", "A Bader charge is not an oxidation state: in a salt it's usually smaller, and in an alloy it also counts how the atoms share the space.", "Our own script averages the atoms' charges, and gives any maximum of the density on a bond between two like atoms of a non-metal or metalloid to those atoms.", "The values leave out spin–orbit coupling.", "The remaining notes are on the crystal's structure and ground state.", "In our tests on oxides, the gap in r²SCAN with a U missed measured ones by 0.5 eV on average, and was about as often too wide as too narrow.", "r²SCAN+U can choose the wrong magnetic order, or give one to a crystal that really has none.", "With a U, an order of the d orbitals can distort a crystal far more than it really does."], "caution": "The crystal's structure or ground state is in some doubt; see the notes after the results.", "structure": {"cell": {"a": 8.404, "b": 8.476, "c": 8.479, "alpha": 61.98, "beta": 62.28, "gamma": 62.31}, "sites": [["Fe", "1a", 0, 0, 0], ["Fe", "1a", 0.497, 0.5015, 0.4952], ["Ti", "1a", 0.3453, 0.344, 0.3447], ["Ti", "1a", 0.6479, 0.6482, 0.6517], ["Ti", "1a", 0.855, 0.8592, 0.8555], ["Sb", "1a", 0.1482, 0.151, 0.1557], ["P", "1a", 0.0551, 0.7431, 0.4581], ["P", "1a", 0.2468, 0.5566, 0.9307], ["P", "1a", 0.4521, 0.053, 0.7459], ["P", "1a", 0.5566, 0.9298, 0.2494], ["P", "1a", 0.7439, 0.4536, 0.0544], ["P", "1a", 0.9262, 0.2514, 0.5541], ["O", "1a", 0.0304, 0.8044, 0.6116], ["O", "1a", 0.0542, 0.9038, 0.2666], ["O", "1a", 0.0924, 0.7459, 0.9411], ["O", "1a", 0.1008, 0.3199, 0.4685], ["O", "1a", 0.1817, 0.4228, 0.9234], ["O", "1a", 0.2451, 0.5808, 0.4288], ["O", "1a", 0.2592, 0.0551, 0.9058], ["O", "1a", 0.3138, 0.4742, 0.105], ["O", "1a", 0.4102, 0.5909, 0.7451], ["O", "1a", 0.4228, 0.2385, 0.5805], ["O", "1a", 0.4256, 0.9138, 0.1871], ["O", "1a", 0.4688, 0.1056, 0.3141], ["O", "1a", 0.5123, 0.885, 0.683], ["O", "1a", 0.5798, 0.4237, 0.2423], ["O", "1a", 0.5926, 0.747, 0.4142], ["O", "1a", 0.6076, 0.032, 0.8047], ["O", "1a", 0.6789, 0.5045, 0.8899], ["O", "1a", 0.7386, 0.4135, 0.5876], ["O", "1a", 0.7458, 0.9455, 0.0941], ["O", "1a", 0.8008, 0.6117, 0.0276], ["O", "1a", 0.8906, 0.6726, 0.518], ["O", "1a", 0.9047, 0.2612, 0.0612], ["O", "1a", 0.9152, 0.1882, 0.4213], ["O", "1a", 0.9416, 0.0962, 0.742]], "relaxed_in": "r²SCAN+U (U = 2.5 eV on Fe and 1.4 eV on Ti)", "starting_structure": "a calculated one from the Materials Project"}, "values": {"mean_charges_e": {"Fe": 1.58, "Ti": 2.38, "Sb": 2.15, "P": 3.9, "O": -1.49}, "charges_of_unlike_sites_e": {"Ti1": 2.48, "Ti2": 2.49, "Ti3": 2.17, "O1": -1.52, "O2": -1.5, "O3": -1.52, "O4": -1.44, "O5": -1.52, "O6": -1.5, "O7": -1.51, "O8": -1.44, "O9": -1.49, "O10": -1.5, "O11": -1.52, "O12": -1.43, "O13": -1.45, "O14": -1.49, "O15": -1.49, "O16": -1.52, "O17": -1.45, "O18": -1.5, "O19": -1.53, "O20": -1.52, "O21": -1.45, "O22": -1.5, "O23": -1.52, "O24": -1.52}, "mean_basin_volumes_Å3": {"Fe": 11.1, "Ti": 7.4, "Sb": 16.0, "P": 2.8, "O": 15.2}}, "ground_state": {"method": "r²SCAN+U", "program": "our DFT code", "energy_above_hull_meV_per_atom": 53, "magnetic_order": "ferromagnetic", "kind_of_order_is_decided_in_this_method": false}, "notes_on_the_results": {"notes": ["The remaining notes are on the crystal's structure and ground state.", "The crystal's relaxation began in space group R3 with 36 atoms in the primitive cell, and didn't keep that symmetry.", "The magnetic order is undecided, since the lowest states are too close to rank with confidence."]}, "run_times": {"this_property": ["Our DFT code, r²SCAN+U single point with Bader charges (36 atoms, 144 k-points, spin-polarised): 7.5 min on 16 vCPUs (AMD EPYC)."]}}